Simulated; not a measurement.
{"formula": "ZnGaAl", "space_group": "Amm2", "property": "relaxed structure and formation energy", "method": {"name": "r²SCAN", "program": "dft", "known_error": "On alloys and other crystals with few anions or none in our tests, it missed measured formation enthalpies by 0.05 eV per atom and volumes by 1.5% on average. Its competing phases and elements may have used any of our builds. Put on one zero, their energies agreed within 0.13 meV per atom in nine of ten, but about one magnetic run in fifty ended in another state."}, "notes": ["A learned potential took the relaxation's first steps, and DFT finished it. No distortion of lower symmetry was looked for, except any that an order of spins or orbitals brings, so the crystal may be unstable against one.", "The hull is built from a list of measured and predicted phases of these elements, in the same method. Most of those were relaxed by a learned potential and then loosely by DFT, which in a few left the potential's cell as it was.", "The states at the Fermi level are averaged over about 0.1 eV.", "The formation energy is relative to hcp Zn, α-Ga and fcc Al.", "Our list of phases has no other structure of this formula, so none was compared."], "structure": {"cell": {"a": 2.845, "b": 2.896, "c": 11.868}, "sites": [["Zn", "2a", 0, 0, 0], ["Ga", "2a", 0, 0, 0.3156], ["Al", "2b", 0.5, 0, 0.6521]], "relaxed_in": "r²SCAN", "before_relaxation": {"source": "a calculated one from the Alexandria database", "space_group": "Amm2", "cell": {"a": 2.878, "b": 2.889, "c": 12.293}, "sites": [["Zn", "2a", 0, 0, 0], ["Ga", "2a", 0, 0, 0.316], ["Al", "2b", 0.5, 0, 0.6522]]}}, "values": {"formation_energy_eV_per_atom": 0.059, "energy_above_hull_meV_per_atom": 59, "cohesive_energy_eV_per_atom": 2.57, "band_gap_eV": 0.0, "states_at_fermi_level_per_eV_per_atom": 0.33, "unenhanced_sommerfeld_coefficient_mJ_per_K2_per_mol_of_atoms": 0.77, "density_g_per_cm3": 5.51, "volume_Å3_per_atom": 16.3, "magnetic_order": "none", "dimensions_of_bonding": 3, "is_polar": true, "nearest_neighbours_Å": {"Zn–Ga": 2.62, "Zn–Al": 2.72}, "neighbours": {"Zn": "2 Ga at 2.62 Å, 4 Al at 2.72 Å and 4 Zn (2 at 2.84 and 2 at 2.90 Å)", "Ga": "2 Zn at 2.62 Å, 4 Al at 2.81 Å and 4 Ga (2 at 2.84 and 2 at 2.90 Å)", "Al": "4 Zn at 2.72 Å, 4 Ga at 2.81 Å and 4 Al (2 at 2.84 and 2 at 2.90 Å) [cuboctahedron]"}, "lowest_mixture_of_other_formulas": [{"formula": "Al", "share_of_atoms": 0.333}, {"formula": "Ga", "share_of_atoms": 0.333}, {"formula": "Zn", "share_of_atoms": 0.333}], "energy_above_that_mixture_meV_per_atom": 59}, "notes_on_the_results": {"notes": ["No lower state came from starting with parallel spins."]}, "run_times": {"relaxation_and_ground_state": ["The learned potential PET-MAD, first guess at the structure, which DFT may not use (3 atoms): 13 s on 4 vCPUs (AMD EPYC).", "r²SCAN single point, 4 runs (3 atoms): from 3 s (630 k-points, light settings) to 19 s (630 k-points, spin-polarised, light settings) on 4 vCPUs, summing to 36 s.", "r²SCAN relaxation (3 atoms, 800 k-points, 6 steps): 15 s on 4 vCPUs (Intel Xeon).", "r²SCAN relaxation (3 atoms, 4,096 k-points, 8 steps): 10 s on 16 vCPUs (AMD EPYC).", "r²SCAN single point with band energies (3 atoms, 896 k-points, bands at 643 k-points): 8 s on 4 vCPUs (AMD EPYC).", "Together these used 7.5 vCPU-minutes."]}}